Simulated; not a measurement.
{"formula": "Au8ZnSn2", "space_group": "C2/m", "property": "relaxed structure and formation energy", "method": {"name": "r²SCAN", "program": "dft", "known_error": "On alloys and other crystals with few anions or none in our tests, it missed measured formation enthalpies by 0.05 eV per atom and volumes by 1.5% on average. Its competing phases and elements may have used any of our builds. Put on one zero, their energies agreed within 0.13 meV per atom in nine of ten, but about one magnetic run in fifty ended in another state."}, "notes": ["A learned potential took the relaxation's first steps, and DFT finished it. No distortion of lower symmetry was looked for, except any that an order of spins or orbitals brings, so the crystal may be unstable against one.", "The values with spin–orbit coupling rest on a further run, with no atom moved. All the others leave it out.", "The hull is built from a list of measured and predicted phases of these elements, in the same method. Most of those were relaxed by a learned potential and then loosely by DFT, which in a few left the potential's cell as it was.", "In our tests the cohesive energies of 22 transition metals missed by 0.4 eV per atom on average, and a compound carries its elements' errors in proportion.", "The states at the Fermi level are averaged over about 0.1 eV.", "A label such as Au1 counts that element's sites, in the structure's order.", "The formation energy is relative to fcc Au, hcp Zn and grey Sn.", "Our list of phases has no other structure of this formula, so none was compared.", "r²SCAN puts grey tin, the reference for Sn, about 0.1 eV per atom too far below white tin, the metal (against the real difference in Mehl et al., arXiv:2010.07168). So a metal's formation energy can be about 0.1 eV too high for each Sn atom, as our fit to measured intermetallics also finds, with a wide scatter. That changes its energy above the hull only where elemental Sn is a competing phase."], "structure": {"cell": {"a": 14.263, "b": 4.303, "c": 8.086, "beta": 121.31}, "sites": [["Au", "4i", 0.1232, 0, 0.3829], ["Au", "4i", 0.177, 0, 0.9727], ["Au", "4i", 0.3036, 0, 0.7678], ["Au", "4i", 0.4732, 0, 0.1821], ["Zn", "2a", 0, 0, 0], ["Sn", "4i", 0.3595, 0, 0.3814]], "relaxed_in": "r²SCAN", "before_relaxation": {"source": "a calculated one from the Alexandria database", "space_group": "C2/m", "cell": {"a": 14.717, "b": 4.285, "c": 8.198, "beta": 122.32}, "sites": [["Au", "4i", 0.1353, 0, 0.3893], ["Au", "4i", 0.1703, 0, 0.9485], ["Au", "4i", 0.3093, 0, 0.7851], ["Au", "4i", 0.4818, 0, 0.1971], ["Zn", "2a", 0, 0, 0], ["Sn", "4i", 0.3558, 0, 0.3695]]}}, "values": {"formation_energy_eV_per_atom": -0.061, "energy_above_hull_meV_per_atom": 41, "cohesive_energy_eV_per_atom": 3.28, "band_gap_eV": 0.0, "states_at_fermi_level_per_eV_per_atom": 0.29, "unenhanced_sommerfeld_coefficient_mJ_per_K2_per_mol_of_atoms": 0.68, "density_g_per_cm3": 14.71, "volume_Å3_per_atom": 19.27, "magnetic_order": "none", "formation_energy_with_spin_orbit_eV_per_atom": -0.059, "band_gap_with_spin_orbit_eV": 0.0, "states_at_fermi_level_with_spin_orbit_per_eV_per_atom": 0.29, "dimensions_of_bonding": 3, "is_polar": false, "nearest_neighbours_Å": {"Au–Zn": 2.65, "Au–Sn": 2.8, "Au–Au": 2.83}, "neighbours": {"Au1": "1 Zn at 2.65 Å, 3 Sn (2 at 2.80 and 1 at 3.38 Å) and 5 Au (1 at 2.83, 2 at 2.87 and 2 at 2.92 Å)", "Au2": "1 Zn at 2.65 Å, 7 Au at 2.83 to 3.02 Å and 3 Sn (1 at 2.96 and 2 at 3.40 Å)", "Au3": "8 Au at 2.83 to 3.02 Å, 2 Sn at 2.93 Å and 2 Zn at 3.25 Å", "Au4": "2 Zn at 2.74 Å, 2 Sn at 2.82 and 3.07 Å and 6 Au at 2.83 to 2.99 Å", "Zn": "12 Au (4 at 2.65, 4 at 2.74 and 4 at 3.25 Å) [distorted cuboctahedron]", "Sn": "10 Au at 2.80 to 3.40 Å and 1 Sn at 3.43 Å"}, "lowest_mixture_of_other_formulas": [{"formula": "AuSn", "space_group": "P6_3/mmc", "share_of_atoms": 0.364, "formation_energy_eV_per_atom": -0.13, "structure_is_from": "the Materials Project"}, {"formula": "Au3Zn", "space_group": "Cmce", "share_of_atoms": 0.364, "formation_energy_eV_per_atom": -0.149, "structure_is_from": "the Materials Project"}, {"formula": "Au", "share_of_atoms": 0.273}], "energy_above_that_mixture_meV_per_atom": 41}, "notes_on_the_results": {"notes": ["No lower state came from starting with parallel spins."]}, "run_times": {"relaxation_and_ground_state": ["The learned potential PET-MAD, first guess at the structure, which DFT may not use (11 atoms): 10 s on 4 vCPUs (Intel Xeon).", "r²SCAN single point, 2 runs (11 atoms): 14 s (48 k-points, spin-polarised) and 17 s (189 k-points, light settings) on 4 vCPUs (AMD EPYC).", "r²SCAN single point, 3 runs (11 atoms): from 13 s (189 k-points, spin-polarised, light settings) to 14 s (432 k-points) on 16 vCPUs (AMD EPYC), summing to 41 s.", "r²SCAN relaxation, 2 runs (11 atoms): 17 s (189 k-points, 5 steps) and 40 s (432 k-points, 7 steps) on 16 vCPUs (AMD EPYC).", "r²SCAN single point with band energies (11 atoms, 225 k-points, bands at 324 k-points): 30 s on 16 vCPUs (AMD EPYC).", "r²SCAN single point with density of states (11 atoms, 108 k-points, 864-point k-mesh for the density of states): 14 s on 16 vCPUs (AMD EPYC).", "r²SCAN+SOC single point with density of states (11 atoms, 108 k-points, 864-point k-mesh for the density of states): 65 s on 16 vCPUs (AMD EPYC).", "Together these used 58 vCPU-minutes."]}}